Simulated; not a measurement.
{"formula": "Th2Al7", "space_group": "Pbam", "property": "electric field gradients and quadrupole couplings", "method": {"name": "r²SCAN", "program": "dft", "known_error": "In our tests on 74 crystals, 83 quadrupole couplings of various elements lay typically 10% from the measured ones, and within 25% four times in five, though small ones can be far off."}, "notes": ["The gradients are for atoms at rest. Vzz is the tensor's principal value of largest size. A coupling is the size of eQVzz/h, for the isotope's tabulated quadrupole moment Q (Stone, IAEA, INDC(NDS)-0833, 2021). A site's number counts its element's sites in the structure's order.", "Spin–orbit coupling is left out, which can move the gradients at and beside Th. In our tests it moved some heavy elements' by next to nothing, and Bi's in Bi₂Se₃ by over half.", "We haven't compared a gradient at Th with measurement, so the known error doesn't cover it."], "caution": "Some of these results are doubtful; see the notes after them.", "values": {"sites": {"Th": {"Vzz_1e21_V_per_m2": 6.06, "asymmetry": 0.45, "isotope": "229Th", "quadrupole_coupling_size_MHz": 455, "highest_NQR_line_MHz": 132}, "Al1": {"Vzz_1e21_V_per_m2": -2.13, "asymmetry": 0.66, "Vzz_axis": "along c", "isotope": "27Al", "quadrupole_coupling_size_MHz": 7.56, "highest_NQR_line_MHz": 2.12}, "Al2": {"Vzz_1e21_V_per_m2": -2.24, "asymmetry": 0.23, "Vzz_axis": "along c", "isotope": "27Al", "quadrupole_coupling_size_MHz": 7.95, "highest_NQR_line_MHz": 2.36}, "Al3": {"Vzz_1e21_V_per_m2": -0.84, "asymmetry": 0.83, "Vzz_axis": "at 86° to its shortest bond (to Al)", "isotope": "27Al", "quadrupole_coupling_size_MHz": 2.99, "highest_NQR_line_MHz": 0.812}}}, "structure": {"cell": {"a": 5.863, "b": 11.468, "c": 5.534}, "sites": [["Th", "4g", 0.1446, 0.147, 0], ["Al", "2b", 0, 0, 0.5], ["Al", "4h", 0.0941, 0.7499, 0.5], ["Al", "8i", 0.1481, 0.4087, 0.2388]], "relaxed_in": "r²SCAN", "starting_structure": "a calculated one from the Materials Project"}, "ground_state": {"method": "r²SCAN", "program": "dft", "energy_above_hull_meV_per_atom": 20, "magnetic_order": "none"}, "notes_on_the_results": {"notes": ["By Löwdin's projections, Al1's p orbital along the axis of Vzz holds 0.79 electrons, and the two across it 0.66 each on average; Al2's p orbital along the axis of Vzz holds 0.79 electrons, and the two across it 0.66 each on average; Al3's p orbital along the axis of Vzz holds 0.77 electrons, and the two across it 0.71 each on average. These counts move charge from anions to cations, so they compare only between sites with like neighbours, and to about 0.03 electron. In our tests an imbalance of under 0.2 electron followed the gradient poorly.", "At Th, a coarser mesh of k-points may change the gradient by up to a quarter, or by 0.04 × 10²¹ V/m² where it is small.", "Where the asymmetry is near 1, Vzz's sign and axis say little."]}, "run_times": {"this_property": ["r²SCAN single point with electric field gradients, 2 runs (18 atoms): 8 s (252 k-points) and 15 s (540 k-points) on 16 vCPUs (AMD EPYC).", "r²SCAN single point (18 atoms, 252 k-points): 11 s on 16 vCPUs (AMD EPYC).", "Together these used 9.1 vCPU-minutes."]}}